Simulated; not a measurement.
{"formula": "MgRhSn4", "space_group": "I4/mcm", "property": "Mössbauer parameters", "of": {"nucleus": "119Sn"}, "method": {"name": "r²SCAN", "program": "dft", "known_error": "In our tests its isomer shifts missed 27 measured ones by 0.12 mm/s on average, and its splittings were typically a quarter off, and too large for tin(II)."}, "notes": ["The parameters are for atoms at rest. Velocities are for the γ ray of 23.87 keV. The splitting has the sign of eQVzz, for the excited level's tabulated quadrupole moment Q of −132 mb (Stone, IAEA, INDC(NDS)-0833, 2021).", "The isomer shift is against CaSnO₃ or SnO₂, from the density at the nucleus by a straight line that is fitted to the measured shifts of 27 sites. How well it ranks similar crystals hasn't been tested.", "Spin–orbit coupling is left out, which can move the gradients at and beside Sn. In our tests it moved some heavy elements' by next to nothing, and Bi's in Bi₂Se₃ by over half.", "The remaining notes are on the crystal's structure and ground state.", "r²SCAN puts grey tin, the reference for Sn, about 0.1 eV per atom too far below white tin, the metal (against the real difference in Mehl et al., arXiv:2010.07168). So a metal's formation energy can be about 0.1 eV too high for each Sn atom, as our fit to measured intermetallics also finds, with a wide scatter. That changes its energy above the hull only where elemental Sn is a competing phase."], "structure": {"cell": {"a": 6.775, "c": 11.685}, "sites": [["Mg", "4c", 0, 0, 0], ["Rh", "4a", 0, 0, 0.25], ["Sn", "16l", 0.1563, 0.6563, 0.1406]], "relaxed_in": "r²SCAN", "starting_structure": "a calculated one, made by putting other elements into a structure from the Materials Project or the Crystallography Open Database and relaxing it with the learned potential PET-OMat"}, "values": {"sites": {"Sn": {"isomer_shift_mm_per_s": 2.35, "quadrupole_splitting_mm_per_s": 0.52, "Vzz_1e21_V_per_m2": -5.88, "asymmetry": 0.62, "Vzz_axis": "at right angles to c"}}}, "ground_state": {"method": "r²SCAN", "program": "dft", "energy_above_hull_meV_per_atom": 59, "magnetic_order": "none"}, "notes_on_the_results": {"notes": ["By Löwdin's projections, Sn's valence shell holds 1.58 s and 2.68 p electrons, of which the p orbital along the axis of Vzz holds 0.98 electrons, and the two across it 0.85 each on average. These counts move charge from anions to cations, so they compare only between sites with like neighbours, and to about 0.03 electron. In our tests an imbalance of under 0.2 electron followed the gradient poorly. In a few test crystals an s electron was worth about +3.6 mm/s of shift, and a p electron −0.4."]}, "run_times": {"this_property": ["r²SCAN single point with electric field gradients (12 atoms, 800 k-points): 11 s on 16 vCPUs (AMD EPYC).", "r²SCAN single point with electric field gradients (12 atoms, 432 k-points): 22 s on 4 vCPUs (AMD EPYC).", "r²SCAN single point (12 atoms, 300 k-points): 40 s on 4 vCPUs (AMD EPYC).", "Together these used 7.1 vCPU-minutes."]}}